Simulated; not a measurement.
{"material": "amorphous SiO₂/largely crystalline HfO₂ with an oxide layer of 75% La and 25% Sm", "family": "dipole layers between amorphous silica and largely crystalline hafnia", "design": {"dopant": "La", "codopant": "Sm", "share": 25}, "added_cations_1e14_per_cm2": {"La": 5.44, "Sm": 1.81}, "method": "Learned potentials made this structure. NEP89 quenched the two films, and PET-MAD relaxed them, and then, with every mass set to 25 u, melted the middle of the stack at 5000 K, held it at 3200 K for 4.5 ps, cooled it to 1400 K in 9 ps and then to 100 K, and relaxed it. r²SCAN in our DFT code at 500 eV (PAW, Γ point, dipole correction) then relaxed it for up to 12 steps, towards 0.12 eV/Å. Atoms tagged 0 stayed where the potentials put them, and those tagged 2 moved as one body. The undoped stacks' and crystalline oxides' values were calculated beforehand in our DFT code, with the same PAW files. A threshold shift is the vacuum step of a blank, which is the same stack with a layer of HfO₂, less this stack's. The learned potential is poor for open 4f shells, so it melted Y in place of Sm, and only the DFT relaxation tells the two apart. There Sm is trivalent, with its 4f electrons held in the core, so their levels are left out of the gap.", "check_against_measurements": "This method missed its check: for six elements, differences between mean shifts were 0.32 V off, where 0.25 was allowed and predicting no change gives 0.44. That supports a large change's direction, and not its size. The other quantities are unchecked. No measured shift was compared for Sm.", "limits": "There is no silicon channel, gate metal or fixed charge, and the layer was put at the interface by hand. The potentials have no explicit long-range electrostatics. PET-MAD's energies favour large dipoles more than r²SCAN's do, so it probably exaggerates differences between layers. The slab's free faces can set its gap. The melt's height is fixed by an assumed volume for each oxide, which the added thickness mostly repeats.", "note": "This is one small glass. Its step scatters from glass to glass by 0.6 to 1.2 V, depending on the layer, so only the mean of many is a prediction. A state's shares are as our DFT code divides it among the atoms, and another division would give other shares.", "caution": "Some of these results are doubtful; see the notes after them.", "zero_of_the_shifts": "The blank only adds HfO₂ to HfO₂, which should shift nothing, yet its vacuum step lies 0.26 ± 0.05 V from that of the stack with no layer, for an unknown cause. So the zero of these shifts is unsure by about that much, and those from the blank were mostly more negative than the measured ones.", "threshold_shift_of_all_cells_V": {"mean": -0.629, "standard_error": 0.072, "cells": 127, "mean_from_the_stack_with_no_layer": -0.373}, "r2SCAN": {"vacuum_step_hafnia_less_silica_eV": -0.537, "slab_gap_eV": 4.311, "highest_filled_state_shares": {"Si": 0.01, "O": 0.94, "Hf": 0.03, "La": 0.02, "Sm": 0.0}, "lowest_empty_state_shares": {"Si": 0.0, "O": 0.4, "Hf": 0.6, "La": 0.0, "Sm": 0.0}, "threshold_shift_V": -1.555, "largest_force_left_eV_per_angstrom": 0.282, "dopants": {"La": {"effective_coordination_number": 5.64, "oxygen_bond_angstrom": 2.461, "share_of_its_oxygens_on_Si": 0.57, "share_of_its_oxygens_on_Hf": 0.43}, "Sm": {"effective_coordination_number": 5.07, "oxygen_bond_angstrom": 2.304, "share_of_its_oxygens_on_Si": 0.64, "share_of_its_oxygens_on_Hf": 0.36}}, "Si_O_Si_bridges": 40, "oxygens_on_one_Si": 16, "O_O_bonds": 0}, "structure_from_the_learned_potentials": {"cell_angstrom": [10.5, 10.5, 30.0], "elements": "Si O Si Si Si O O O O Si O O Si O O O O O Si O O Si O O Si Si O Si O Si O O O O Si O O Si O Si O O O Si Si O Si Si Si O Si O O O Si O O O O O O O O Si O O O O O Si O O O Hf Hf Hf Hf Hf Hf O Hf O Hf O O O O O Hf Hf O O O O Hf O O O Hf O O O O O Hf O O O O Hf Hf Hf Hf O O O O O O O O Hf O Hf O O O Hf O O O O Hf O O O O Hf O Hf O O Hf O La O O O O La O O O Sm O O O La La La Sm La O O", "tags": "11110110001110111110001100100110001001000111100100111100011001000011011112122121111121212221122221111212121121221211221111211221112211222222122211111111111111111111", "positions_angstrom": [[8.723, 8.678, 12.011], [8.52, 1.608, 14.528], [9.046, 8.378, 15.92], [2.674, 7.876, 9.581], [8.864, 7.868, 6.616], [9.814, 2.208, 12.257], [2.973, 10.011, 16.107], [5.533, 2.681, 6.954], [7.373, 4.471, 6.314], [2.384, 2.802, 9.169], [4.083, 7.828, 15.192], [9.158, 4.103, 10.572], [5.24, 5.137, 12.061], [10.433, 10.126, 8.845], [5.6, 0.038, 10.66], [9.014, 1.461, 10.013], [10.175, 8.099, 11.628], [3.143, 2.213, 10.54], [7.373, 7.749, 9.457], [9.747, 3.645, 5.665], [7.304, 3.575, 8.758], [9.928, 2.061, 6.045], [7.966, 8.76, 10.571], [1.681, 8.477, 13.444], [4.35, 5.27, 9.074], [6.373, 3.944, 7.464], [3.476, 9.29, 9.565], [0.784, 9.171, 7.832], [3.167, 4.187, 8.954], [1.066, 7.587, 12.25], [9.858, 9.825, 16.022], [6.188, 0.344, 5.935], [8.029, 0.079, 7.78], [1.421, 7.861, 8.518], [9.934, 2.647, 10.67], [2.064, 2.247, 7.706], [4.922, 0.519, 8.288], [3.415, 2.596, 12.139], [10.311, 8.581, 6.696], [8.949, 4.845, 6.446], [3.718, 6.763, 9.153], [4.885, 6.546, 12.76], [7.905, 7.612, 12.89], [8.38, 4.732, 9.284], [5.01, 9.791, 9.376], [1.906, 10.106, 7.149], [2.13, 1.106, 6.573], [8.666, 1.213, 12.977], [5.07, 1.144, 6.788], [5.334, 5.141, 7.805], [5.831, 0.588, 12.142], [5.794, 9.954, 13.232], [4.777, 1.778, 12.478], [7.654, 6.13, 9.814], [7.746, 10.481, 6.175], [3.649, 1.097, 5.989], [9.071, 6.394, 5.941], [5.213, 5.065, 10.43], [3.885, 4.173, 12.408], [9.815, 1.931, 7.674], [0.899, 1.515, 5.574], [2.356, 2.318, 13.342], [9.45, 4.824, 8.004], [9.256, 0.728, 8.613], [8.181, 7.773, 8.101], [7.981, 8.925, 5.735], [2.155, 7.564, 11.05], [9.036, 10.138, 12.701], [8.751, 1.072, 5.458], [3.534, 8.556, 16.533], [5.919, 8.436, 9.119], [0.86, 2.856, 9.921], [3.283, 3.241, 17.454], [7.068, 9.067, 24.113], [5.338, 7.293, 18.87], [8.818, 6.483, 23.014], [5.315, 1.231, 23.012], [3.624, 4.786, 20.46], [5.315, 6.48, 23.016], [6.354, 3.093, 16.846], [8.631, 7.468, 19.296], [4.344, 4.453, 15.342], [7.073, 4.768, 20.435], [3.567, 5.896, 18.827], [1.814, 10.362, 24.483], [1.915, 6.165, 20.888], [0.07, 5.074, 22.535], [0.17, 3.851, 18.208], [0.067, 9.07, 24.114], [1.815, 6.481, 23.019], [0.063, 10.324, 22.53], [1.427, 9.151, 19.967], [1.57, 4.732, 15.44], [3.564, 10.319, 22.528], [0.066, 3.818, 24.116], [7.067, 2.344, 22.724], [1.814, 2.668, 24.54], [3.802, 8.359, 19.863], [2.722, 3.013, 15.392], [1.805, 1.027, 20.955], [8.857, 6.248, 20.917], [8.817, 7.919, 24.541], [7.519, 8.644, 15.528], [5.315, 10.36, 24.485], [7.227, 10.438, 20.212], [0.067, 7.6, 22.724], [8.772, 3.805, 20.17], [5.301, 0.552, 20.689], [8.814, 10.36, 24.489], [3.376, 10.272, 20.391], [8.817, 1.232, 23.014], [3.566, 9.067, 24.112], [0.027, 0.091, 20.406], [1.816, 7.921, 24.542], [6.792, 8.54, 19.541], [5.465, 6.301, 17.134], [7.068, 10.317, 22.528], [3.565, 7.594, 22.727], [9.098, 9.213, 20.095], [7.214, 1.478, 12.282], [3.159, 0.888, 18.753], [4.973, 4.445, 17.344], [0.066, 2.352, 22.721], [1.662, 2.379, 18.418], [9.095, 7.601, 17.373], [7.067, 7.594, 22.725], [8.813, 5.11, 24.486], [2.03, 7.406, 19.24], [8.772, 1.077, 20.935], [0.084, 1.092, 18.673], [5.316, 2.668, 24.538], [3.562, 5.067, 22.532], [0.035, 4.757, 20.198], [1.919, 3.658, 20.094], [7.064, 5.068, 22.53], [3.565, 2.345, 22.725], [5.314, 5.109, 24.488], [3.565, 3.816, 24.116], [8.818, 2.668, 24.542], [1.813, 1.233, 23.01], [0.869, 6.065, 12.77], [5.316, 7.919, 24.539], [7.066, 3.816, 24.114], [1.816, 5.111, 24.495], [8.993, 1.618, 17.015], [9.858, 7.243, 15.033], [1.273, 1.906, 16.306], [7.306, 0.704, 18.371], [7.165, 6.049, 18.954], [6.229, 2.982, 14.495], [0.134, 6.413, 18.978], [4.794, 8.882, 17.53], [5.3, 6.173, 20.886], [6.037, 8.079, 14.126], [6.594, 4.575, 12.749], [2.309, 7.704, 17.224], [5.324, 3.902, 19.597], [9.089, 5.524, 13.403], [1.231, 10.355, 14.779], [4.971, 0.867, 17.317], [10.341, 5.52, 16.632], [2.888, 6.148, 14.162], [8.912, 4.539, 15.351], [4.385, 1.792, 15.316]]}, "structure_after_r2SCAN": {"cell_angstrom": [10.5, 10.5, 30.0], "elements": "Si O Si Si Si O O O O Si O O Si O O O O O Si O O Si O O Si Si O Si O Si O O O O Si O O Si O Si O O O Si Si O Si Si Si O Si O O O Si O O O O O O O O Si O O O O O Si O O O Hf Hf Hf Hf Hf Hf O Hf O Hf O O O O O Hf Hf O O O O Hf O O O Hf O O O O O Hf O O O O Hf Hf Hf Hf O O O O O O O O Hf O Hf O O O Hf O O O O Hf O O O O Hf O Hf O O Hf O La O O O O La O O O Sm O O O La La La Sm La O O", "tags": "11110110001110111110001100100110001001000111100100111100011001000011011112122121111121212221122221111212121121221211221111211221112211222222122211111111111111111111", "positions_angstrom": [[8.732, 8.518, 11.971], [8.674, 1.163, 14.568], [8.624, 7.594, 15.979], [2.662, 7.856, 9.597], [8.864, 7.868, 6.616], [9.887, 2.093, 12.266], [2.456, 9.191, 16.31], [5.533, 2.681, 6.954], [7.373, 4.471, 6.314], [2.384, 2.802, 9.169], [3.933, 7.355, 15.244], [9.168, 4.055, 10.586], [5.143, 4.962, 11.997], [10.433, 10.126, 8.845], [5.734, 0.006, 10.582], [9.023, 1.46, 10.008], [10.073, 7.646, 11.732], [3.225, 2.051, 10.371], [7.39, 7.729, 9.456], [9.747, 3.645, 5.665], [7.304, 3.575, 8.758], [9.928, 2.061, 6.045], [8.076, 8.751, 10.506], [1.616, 7.959, 13.518], [4.35, 5.27, 9.074], [6.373, 3.944, 7.464], [3.497, 9.263, 9.61], [0.784, 9.171, 7.832], [3.167, 4.187, 8.954], [1.056, 7.186, 12.236], [9.29, 9.043, 16.368], [6.188, 0.344, 5.935], [8.029, 0.079, 7.78], [1.421, 7.861, 8.518], [9.971, 2.597, 10.703], [2.064, 2.247, 7.706], [4.922, 0.519, 8.288], [3.502, 2.402, 11.959], [10.311, 8.581, 6.696], [8.949, 4.845, 6.446], [3.718, 6.763, 9.153], [4.654, 6.32, 12.695], [7.736, 7.554, 12.77], [8.396, 4.701, 9.29], [5.027, 9.767, 9.359], [1.906, 10.106, 7.149], [2.13, 1.106, 6.573], [8.834, 1.004, 12.988], [5.07, 1.144, 6.788], [5.334, 5.141, 7.805], [5.965, 0.535, 12.066], [5.859, 9.927, 13.164], [4.958, 1.777, 12.326], [7.704, 6.113, 9.831], [7.746, 10.481, 6.175], [3.649, 1.097, 5.989], [9.071, 6.394, 5.941], [5.259, 5.028, 10.378], [3.792, 4.002, 12.214], [9.815, 1.931, 7.674], [0.899, 1.515, 5.574], [2.439, 1.977, 13.071], [9.45, 4.824, 8.004], [9.256, 0.728, 8.613], [8.181, 7.773, 8.101], [7.981, 8.925, 5.735], [2.074, 7.487, 11.02], [9.244, 9.937, 12.632], [8.751, 1.072, 5.458], [3.187, 7.792, 16.618], [5.927, 8.394, 9.126], [0.893, 2.848, 9.963], [3.161, 2.332, 17.263], [6.757, 7.688, 23.858], [4.937, 6.255, 18.858], [8.507, 5.103, 22.759], [5.004, -0.148, 22.756], [3.275, 3.495, 20.212], [5.004, 5.101, 22.76], [6.335, 2.39, 16.806], [8.268, 6.238, 19.098], [4.296, 3.682, 15.207], [6.717, 3.492, 20.154], [3.289, 4.703, 18.641], [1.503, 8.982, 24.228], [1.546, 4.878, 20.63], [-0.24, 3.695, 22.28], [-0.179, 2.803, 17.844], [-0.244, 7.69, 23.859], [1.504, 5.102, 22.764], [-0.248, 8.944, 22.275], [1.127, 8.044, 19.409], [1.49, 3.96, 15.271], [3.253, 8.939, 22.272], [-0.244, 2.438, 23.861], [6.756, 0.965, 22.469], [1.503, 1.288, 24.284], [3.363, 7.038, 19.931], [2.71, 2.196, 15.107], [1.527, -0.322, 20.753], [8.521, 4.881, 20.63], [8.507, 6.539, 24.286], [7.099, 7.804, 15.583], [5.004, 8.98, 24.229], [6.915, 9.224, 20.035], [-0.244, 6.22, 22.469], [8.393, 2.514, 19.625], [4.992, -0.684, 20.517], [8.503, 8.981, 24.233], [3.096, 9.076, 20.067], [8.506, -0.148, 22.758], [3.256, 7.688, 23.857], [-0.239, -1.107, 20.095], [1.505, 6.542, 24.287], [6.503, 7.328, 19.448], [4.985, 5.58, 17.015], [6.757, 8.938, 22.273], [3.254, 6.214, 22.471], [8.826, 7.988, 19.787], [7.392, 1.333, 12.278], [2.907, 0.037, 18.657], [4.76, 3.653, 17.219], [-0.245, 0.972, 22.466], [1.462, 1.33, 18.015], [8.671, 6.472, 17.192], [6.756, 6.215, 22.47], [8.502, 3.73, 24.23], [1.694, 6.196, 19.029], [8.487, -0.172, 20.68], [-0.117, 0.124, 18.514], [5.005, 1.288, 24.283], [3.252, 3.687, 22.277], [-0.314, 3.538, 19.86], [1.537, 2.463, 19.784], [6.753, 3.689, 22.275], [3.254, 0.965, 22.469], [5.003, 3.729, 24.233], [3.254, 2.436, 23.86], [8.507, 1.289, 24.286], [1.502, -0.146, 22.755], [0.888, 5.63, 12.619], [5.006, 6.539, 24.284], [6.756, 2.436, 23.858], [1.505, 3.731, 24.24], [8.51, 1.035, 17.37], [9.648, 6.819, 14.91], [1.211, 1.094, 15.964], [6.874, -0.295, 18.31], [6.708, 4.822, 18.705], [6.467, 2.71, 14.448], [-0.209, 5.27, 18.744], [4.252, 8.128, 17.848], [4.978, 4.888, 20.664], [5.713, 7.908, 13.936], [6.498, 4.43, 12.69], [2.082, 6.614, 17.029], [4.988, 2.615, 19.428], [8.872, 5.416, 13.044], [0.602, 9.438, 15.032], [4.713, 0.147, 17.211], [10.103, 4.634, 16.299], [2.776, 5.566, 14.247], [8.485, 4.092, 14.825], [4.329, 1.005, 15.176]]}, "notes_on_the_results": {"known_limit": "Where our DFT code holds a lanthanide's 4f shell in the core, it uses pslibrary's PAW files with an added f projector. That projector was set by agreement with VASP, so a repeat in VASP isn't wholly independent. "}, "run_times": ["melt and quench of 2 cells with the learned potential PET-MAD, 64 runs (164 atoms): 2,258 to 6,462 s each on 4 vCPUs (AMD EPYC, Intel Xeon).", "r²SCAN relaxation in our DFT code, 128 runs (164 atoms): 135 to 974 s each on 16 vCPUs (AMD EPYC, Intel Xeon).", "HSE06 single point in our DFT code, 4 runs (164 atoms): 419 to 680 s each on 16 vCPUs (AMD EPYC, Intel Xeon)."]}